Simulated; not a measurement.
{"formula": "La3Rh7Sb4", "space_group": "C2/m", "property": "plasma frequency and Fermi velocity", "method": {"name": "r²SCAN", "program": "The DFT code and BoltzTraP2 26.3.1", "known_error": "In our tests on 28 metals, its plasma frequencies missed the measured ones by 13% in the median and were mostly too high, most of all in the magnets Fe and FeSn, at 1.7 and 2.6 times the measured."}, "notes": ["BoltzTraP2 interpolated the bands from 1566 irreducible k-points. The sums over the Fermi surface are at 300 K, without spin–orbit coupling. The plasma frequency is Drude's, unscreened. All electrons are taken to have one mean free path λ, which isn't calculated. Correlations that make electrons heavier are left out."], "structure": {"cell": {"a": 16.384, "b": 4.359, "c": 9.752, "beta": 125.3}, "sites": [["La", "2a", 0, 0, 0], ["La", "4i", 0.336, 0, 0.3251], ["Rh", "2c", 0, 0, 0.5], ["Rh", "4i", 0.1309, 0, 0.8613], ["Rh", "4i", 0.3021, 0, 0.6599], ["Rh", "4i", 0.4982, 0, 0.719], ["Sb", "4i", 0.1181, 0, 0.3892], ["Sb", "4i", 0.3261, 0, 0.9586]], "relaxed_in": "r²SCAN", "starting_structure": "a calculated one from the Alexandria database"}, "values": {"plasma_frequency_eV": 2.33, "rms_fermi_velocity_1e5_m_per_s": 2.89, "resistivity_times_mean_free_path_1e-16_ohm_m2": 28.6, "lowest_plasma_frequency_eV": 1.8, "highest_plasma_frequency_eV": 2.88, "resistivity_times_mean_free_path_along_best_axis_1e-16_ohm_m2": 20.6, "resistivity_times_mean_free_path_along_worst_axis_1e-16_ohm_m2": 43.4}, "ground_state": {"method": "r²SCAN", "program": "dft", "energy_above_hull_meV_per_atom": 27, "magnetic_order": "none"}, "notes_on_the_results": {"notes": ["The plasma frequency is 2.88 eV along b, 2.18 at 15° from the normal to the bc plane and 1.80 at 15° from c, with a root mean square of 2.33. On their own k-mesh, these sums have 0.51 states per eV and atom at the Fermi level.", "The resistivity times λ is 20.6 × 10⁻¹⁶ Ω m² along b, 30.1 at 15° from a and 43.4 at 15° from the normal to the ab plane, with a harmonic mean of 28.6."]}, "run_times": {"this_property": ["r²SCAN single point with band energies, 8 runs (14 atoms, 160 k-points): from 16 s (bands at 85 k-points) to 67 s (bands at 783 k-points) on 16 vCPUs (Intel Xeon), summing to 6.9 min.", "BoltzTraP2, band interpolation and Boltzmann transport, 4 runs (14 atoms, 9 bands): from 3 s (85 irreducible k-points) to 10 s (1,566 irreducible k-points) on 4 vCPUs (Intel Xeon), summing to 19 s.", "Together these used 1.9 vCPU-hours."]}}